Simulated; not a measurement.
{"formula": "K3Cd2SbO6", "space_group": "C2/m", "property": "point defect", "of": {"defect": "W on Sb's site"}, "method": {"name": "HSE06 supercell at one k-point, with the atoms held where r²SCAN left them after a search in PBEsol, and corrected for its size", "program": "VASP 6.6.1, with our DFT code for the band gap and the permittivities, and pydefect 0.10.1 for the correction"}, "notes": ["Charges from +1 to −1 were calculated, in a supercell of 60 atoms whose images lie 9.8 Å apart. There, at one mean-value k-point, away from Γ, VASP relaxed nine defect structures with PBEsol, and then, with r²SCAN, the best at each charge that the defect held. A relaxation stops, often at its first step in the second functional, once it is predicted to gain under 4 meV more in the first or 8 meV in the second, and that gain is counted. One that runs out of steps may have up to 50 meV left. The size correction (after Kumagai and Oba) uses a static permittivity of 7.8 to 11.8 by axis.", "Only the nearest neighbours are listed, so longer bonds may be left out.", "Spin–orbit coupling is left out, though it is strong in the 5d shell of W, so any level or spin that involves that shell is less sure.", "The remaining notes are on the crystal's structure and ground state.", "The gap of an oxide of Zn, Cd, In or tetravalent Sn in r²SCAN is often half the real one."], "caution": "Some of these results are doubtful; see the notes after them.", "structure": {"cell": {"a": 5.797, "b": 10.029, "c": 6.353, "beta": 107.64}, "sites": [["K", "2a", 0, 0, 0], ["K", "4g", 0, 0.324, 0], ["Cd", "4h", 0, 0.1659, 0.5], ["Sb", "2d", 0, 0.5, 0.5], ["O", "4i", 0.2735, 0, 0.6895], ["O", "8j", 0.2084, 0.3542, 0.6859]], "relaxed_in": "r²SCAN", "starting_structure": "a calculated one from the Alexandria database"}, "values": {"host_band_gap_eV": 3.33, "stable_charges": [1, 0], "further_charges_may_be_stable": true, "transition_levels": [{"charges": "+1/0", "above_valence_band_eV": null, "below_conduction_band_eV": null}]}, "ground_state": {"method": "r²SCAN", "program": "our DFT code", "energy_above_hull_meV_per_atom": 0, "magnetic_order": "none"}, "notes_on_the_results": {"notes": ["VASP then ran HSE06 on three of the defect's structures and on the perfect cell, with the atoms held. Those are the states that were stable in r²SCAN or might become so, with any other spin that lay lowest in PBEsol but that neither of the two could hold, and the hybrid hasn't tested any other charge. The valence-band top is the perfect cell's highest level, moved by r²SCAN's step from its k-point to the true top, and the gap of 3.3 eV is HSE06's by our DFT code. These values leave out spin–orbit coupling, which hardly changes the ground state's gap.", "As the Fermi level rises through the gap, the defect's charge goes from +1 to 0. (+1/0) isn't settled: at a charge of 0, the study in r²SCAN, with self-interaction taken out, traps its electron, and the hybrid binds it less than that study does, and by under 0.6 eV if at all, on a structure from that study. It isn't known whether the defect can turn negative.", "Counting from the valence-band top, the study from r²SCAN's energies, in the same gap, has (+1/0) at 2.90 eV. That study's energy at a charge of 0 isn't plain r²SCAN's, whose self-interaction tends to spread a carrier. The trapped electron's energy is taken from its orbital, as calculated in the same structure without that carrier.", "At a charge of +1, it has 6 O at 1.96 Å, where Sb had 6 O at 2.03 Å.", "With self-interaction taken out, the study in r²SCAN traps an electron 0.43 eV from the conduction-band bottom, at a charge of 0. Methods can differ by half an eV or more on such a carrier, even on one structure.", "Where W has a partly filled d or f shell, its levels are less sure, since its structures and spins come from semilocal functionals, and a hybrid too can misplace such a shell. At a charge of −1 the extra electrons spread widely from each of the search's usual starting structures that settled in PBEsol, whose conduction band lies too low. So three distorted starting structures were relaxed again at a k-point where that band lies 0.87 eV higher. None gave a settled structure with those electrons localised in the gap. A DX centre isn't ruled out.", "These further numbers aren't settled. A state at a charge of 0 isn't counted, since a carrier is bound less than in r²SCAN with its self-interaction taken out. If it is counted, then by HSE06's own states, at +1 and 0, (+1/0) lies 0.05 eV below the conduction-band bottom.", "No starting structure put a second electron into the first one's distortion, so a state with two may lie lower than any here, which would deepen its level or add one.", "HSE06 often makes so wide a gap too narrow, by a few tenths of an eV or, in the widest, by over 2 eV, so levels may lie further from one edge or both than is given, and one just inside the true gap may be missed."], "on_the_method": {"known_error": "Twenty donors' levels were 0.13 eV from measured ones on average, but the eight deeper than 0.1 eV were 0.3 off and the worst 1.2."}}, "run_times": {"this_property": ["Our DFT code, r²SCAN single point (12 atoms, 60 k-points): 20 s on 4 vCPUs (Intel Xeon Platinum 8259CL).", "Our DFT code, HSE06 single point with band energies (12 atoms, 63 k-points, bands at 4 k-points): 2.4 min on 16 vCPUs (Intel Xeon).", "Our DFT code, r²SCAN single point with band energies (12 atoms, 5×5×5 k-mesh, bands at 4 k-points): 20 s on 4 vCPUs (Intel Xeon).", "Our DFT code, r²SCAN DFPT Γ-point phonons, permittivity and Born charges with their ground state (12 atoms, 100 k-points, further k-points of its own for the field's response): 39 s on 16 vCPUs (Intel Xeon).", "pydefect, finite-size charge corrections, 12 runs: 1 to 3 s each on 4 vCPUs (AMD EPYC), summing to 20 s.", "Its runs, timed or not, include those on the perfect crystal, and the semilocal search for the defect's structures."]}}